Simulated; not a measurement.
{"formula": "C24H30CdN4O10S2", "space_group": "C2", "property": "spin–orbit splittings at the band edges", "method": {"name": "r²SCAN with spin–orbit coupling", "program": "dft", "known_error": "In our tests on 11 semiconductors with no atom heavier than tellurium, r²SCAN's split-off energies were typically 5% under the measured ones (in Carrier and Wei, arXiv:cond-mat/0403409), while its gaps are usually too narrow, and its spin splittings have had only one test against measurement (Sakano et al., arXiv:1205.3005)."}, "notes": ["The bands, and so the gap, were made self-consistent with spin–orbit coupling, with no atom moved.", "Coordinates of k are in the reciprocal axes of the conventional cell.", "The remaining notes are on the crystal's structure and ground state.", "The gap in r²SCAN+rVV10 is typically 20 to 30% too narrow, by our tests."], "structure": {"cell": {"a": 17.887, "b": 5.261, "c": 16.638, "beta": 122.02}, "sites": [["N", "4c", 0.0606, -0.0006, 0.8832], ["N", "4c", 0.2417, 0.6975, 0.8051], ["H", "4c", -0.0229, 0.8817, 0.5741], ["H", "4c", 0.0209, 0.9647, 0.9088], ["H", "4c", -0.0128, 0.2012, 0.3952], ["H", "4c", 0.0493, 0.4668, 0.3271], ["H", "4c", 0.0759, 0.8528, 0.8556], ["H", "4c", 0.079, 1.1264, 0.5078], ["H", "4c", 0.0957, 0.4555, 0.7786], ["H", "4c", 0.1182, 0.1306, 0.7772], ["H", "4c", 0.1527, 0.5302, 0.2733], ["H", "4c", 0.1778, 0.7671, 0.4598], ["H", "4c", 0.2163, 0.333, 0.5912], ["H", "4c", 0.2346, 0.487, 0.9434], ["H", "4c", 0.2077, 0.3231, 0.1562], ["H", "4c", 0.2415, 0.669, 0.0702], ["H", "4c", 0.2643, 0.8143, 0.2289], ["Cd", "2a", 0, 0.4132, 0], ["C", "4c", 0.045, 0.0786, 0.4324], ["C", "4c", 0.0787, 0.2388, 0.874], ["C", "4c", 0.0996, 0.3253, 0.3437], ["C", "4c", 0.1057, 0.112, 0.397], ["C", "4c", 0.1261, 0.2888, 0.8236], ["C", "4c", 0.1368, 0.8783, 0.113], ["C", "4c", 0.158, 0.3632, 0.3141], ["C", "4c", 0.172, 0.9344, 0.4189], ["C", "4c", 0.2244, 0.3419, 0.8914], ["C", "4c", 0.2247, 0.1861, 0.339], ["C", "4c", 0.2353, 0.9325, 0.1653], ["C", "4c", 0.2317, 0.9694, 0.3905], ["O", "4c", 0.059, 0.4219, 0.9075], ["O", "4c", 0.0828, 0.0572, 0.0883], ["O", "4c", 0.1179, 0.6441, 0.1009], ["O", "4c", 0.1245, 0.5744, 0.6413], ["O", "4c", 0.179, 1.0201, 0.6787], ["S", "4c", 0.1962, 0.7509, 0.6906]], "relaxed_in": "r²SCAN+rVV10", "starting_structure": "a measured one from the Crystallography Open Database"}, "values": {"r²SCAN_gap_without_the_coupling_eV": 4.31, "r²SCAN_gap_with_the_coupling_eV": 4.31, "valence_top_at": "zone-boundary point k = (0.5, 0.5, 0)", "conduction_bottom_at": "zone-boundary point k = (0.5, 0.5, 0)", "valence_spin_splitting_meV": 0, "valence_spin_splitting_coefficient_α_eV_Å": "under 0.05", "conduction_spin_splitting_meV": 0, "conduction_spin_splitting_coefficient_α_eV_Å": "under 0.05"}, "ground_state": {"method": "r²SCAN+rVV10", "program": "dft", "energy_above_hull_meV_per_atom": 188, "magnetic_order": "none"}, "notes_on_the_results": {"notes": ["Without the coupling, neither edge is a threefold level that lies clear of the other bands, so no split-off energy is given.", "Spins at the valence edge: the band's two branches lie within 1 meV of each other. Near the zone-boundary point k = (0.5, 0.5, 0) they have no splitting that is linear in k, or one with a coefficient under 0.05 eV Å.", "Spins at the conduction edge: the band's two branches lie within 1 meV of each other. Near the zone-boundary point k = (0.5, 0.5, 0) they have no splitting that is linear in k, or one with a coefficient under 0.05 eV Å."]}, "run_times": {"this_property": ["r²SCAN single point, 2 runs (71 atoms): 17 s (24 k-points) and 39 s (80 k-points) on 16 vCPUs (AMD EPYC).", "r²SCAN single point with band energies, 3 runs (71 atoms, 24 k-points): from 27 s (bands at 15 k-points) to 63 s (bands at 62 k-points) on 16 vCPUs (AMD EPYC), summing to 2.2 min.", "r²SCAN+SOC single point with band energies (71 atoms, 24 k-points, with a search for the band edges over many further k-points): 4.6 min on 16 vCPUs (AMD EPYC).", "Together these used 2.1 vCPU-hours."]}}